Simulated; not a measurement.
{"formula": "Rb2CoBr2F2", "space_group": "C2/m", "property": "magnetic ground state among collinear orders", "method": {"name": "r²SCAN+U+rVV10 (U = 2.3 eV on Co)", "program": "dft", "known_error": "On oxides and halides with a U in our tests, it told rightly whether a magnet has a net moment or is an antiferromagnet in 158 of 184, missed measured ordered moments by 0.3 μB on average, and gave an order to 10 of 11 that really have none. Its competing phases and elements may have used any of our builds. Put on one zero, their energies agreed within 0.13 meV per atom in nine of ten, but about one magnetic run in fifty ended in another state."}, "notes": ["The moments are spins alone, and a site's is that within a sphere whose radius is about 0.4 of its atom's shortest bond.", "In our tests on five chlorides and bromides, the gap in r²SCAN with a U was up to 1.5 eV too narrow. We have tested no fluoride, whose gap may be several eV too narrow."], "caution": "Some of these results are doubtful; see the notes after them.", "structure": {"cell": {"a": 12.915, "b": 4.047, "c": 7.546, "beta": 120.99}, "sites": [["Rb", "4i", 0.1835, 0, 0.7218], ["Co", "2a", 0, 0, 0], ["Br", "4i", 0.4552, 0, 0.7259], ["F", "4i", 0.165, 0, 0.069]], "relaxed_in": "r²SCAN+U+rVV10 (U = 2.3 eV on Co)", "starting_structure": "a calculated one from the Alexandria database"}, "values": {"magnetic_order": "ferromagnetic", "kind_of_order_is_decided_in_this_method": false, "net_moment_μB_per_formula_unit": 3.0, "magnetisation_T": 0.21, "site_moments_μB": {"Co": 2.51, "Br": 0.05, "F": 0.04}, "list_of_orders": [{"order": "spins opposed in none of the Co–Co pairs at 4.05 Å, none at 6.77 Å and all at 7.25 Å", "energy_meV_per_magnetic_atom": -0.1}, {"order": "spins opposed in none of the Co–Co pairs at 4.05 Å, all at 6.77 Å and none at 7.25 Å", "energy_meV_per_magnetic_atom": -0.1}, {"order": "spins opposed in none of the Co–Co pairs at 4.05 Å, all at 6.77 Å and all at 7.25 Å", "energy_meV_per_magnetic_atom": 0.0}, {"order": "parallel spins", "energy_meV_per_magnetic_atom": 0}, {"order": "spins opposed in all of the Co–Co pairs at 4.05 Å, half at 6.77 Å and half at 7.25 Å", "energy_meV_per_magnetic_atom": 1.8}]}, "ground_state": {"method": "r²SCAN+U+rVV10", "program": "dft", "energy_above_hull_meV_per_atom": 52}, "notes_on_the_results": {"notes": ["By their coarse meshes of k-points, the list's energies can be several meV off.", "The magnetic order is undecided, since the lowest states are too close to rank with confidence. One of them has opposed spins and no net moment, and the values are for another.", "No state is clearly lower than this one, of those found from six collinear starts. The list's distances and energies, per Co, are from rougher runs with fewer k-points, on the structure relaxed from parallel spins. With the full k-points, and relaxed only where that promised a gain, the best other state lies 0.1 meV per Co lower. That is so slight that parallel spins are shown by convention. In the rougher runs, an opposed order at +1.8 meV per Co has a gap in r²SCAN+U+rVV10 that is 0.05 eV wider than parallel spins'. The list leaves out the state without moments, which lies at +2343.", "The electrons with a U may settle in several states, and this is the lowest that a search found in this cell."]}}